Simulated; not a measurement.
{"formula": "Sr3InCrO6", "space_group": "R-3c", "property": "phonon spectrum", "method": {"name": "harmonic phonons by finite displacements in r²SCAN+U", "program": "The DFT code for the forces and phonopy 4.13 for the interpolation, with our own scripts for the force constants and sums", "known_error": "In our tests of r²SCAN on magnetic insulators, mostly with a U, the highest optical frequency at Γ, without any longitudinal shift, was typically 1% from the measured one and at worst 35% (17 crystals), and the entropy, which lacks the spins' part, up to 22% too low (4)."}, "notes": ["The force constants are from frozen waves at 4 distinct wavevectors, on a superlattice that is at least 13 Å across.", "The LO–TO splitting is from Born charges and ε∞ found by perturbation theory with PBEsol+U, on the crystal as relaxed in PBEsol+U, with a U of 2.8 eV on Cr, so the longitudinal modes and the highest frequency are less sure than the rest.", "The sums over the modes are given whether or not the crystal survives to each temperature, and leave out anharmonicity, thermal expansion and the spins' part.", "An instability between the calculated wavevectors could be missed, as could a weak one to a uniform strain.", "The Debye temperature is that of a Debye spectrum with the same mean frequency, and can lie far from the usual one, which rests on the sound waves.", "The dispersion's lines are in the reciprocal axes of the conventional cell, and run from Γ up to the wave that doubles the primitive cell. A point with * is interpolated, which is least sure for the lowest branches, and can make a real mode imaginary. At ζ = 0 the longitudinal modes have their shift for that direction.", "Wavevectors q are in the reciprocal axes of the conventional cell.", "The remaining notes are on the crystal's structure and ground state.", "In our tests on oxides, the gap in r²SCAN with a U missed measured ones by 0.5 eV on average, and was about as often too wide as too narrow.", "r²SCAN+U can choose the wrong magnetic order, or give one to a crystal that really has none."], "values": {"has_imaginary_modes": false, "highest_frequency_cm-1": 597, "optical_frequencies_at_gamma_cm-1": [105, 105, 117, 124, 124, 125, 127, 127, 128, 133, 151, 151, 157, 157, 163, 168, 168, 171, 200, 200, 203, 203, 206, 211, 211, 220, 224, 234, 266, 266, 267, 294, 296, 296, 305, 331, 331, 368, 368, 372, 372, 383, 383, 410, 410, 420, 420, 425, 432, 453, 453, 469, 469, 483, 491, 491, 504, 504, 509, 509, 537, 574, 592], "frequencies_at_zone_boundary_cm-1": {"q = (1/2, 0, 1/2)": [74, 74, 86, 86, 116, 116, 127, 127, 129, 129, 132, 132, 141, 141, 146, 146, 156, 156, 166, 166, 174, 174, 188, 188, 202, 202, 210, 210, 228, 228, 256, 256, 276, 276, 283, 283, 320, 320, 343, 343, 353, 353, 378, 378, 393, 393, 405, 405, 418, 418, 432, 432, 457, 457, 473, 473, 490, 490, 504, 504, 515, 515, 567, 567, 587, 587], "q = (0, 1/2, 1)": [88, 95, 96, 104, 107, 108, 110, 115, 121, 121, 134, 136, 136, 139, 150, 157, 161, 162, 163, 169, 178, 183, 184, 195, 200, 204, 210, 212, 217, 225, 237, 256, 257, 282, 292, 298, 308, 314, 325, 340, 352, 367, 377, 382, 388, 395, 395, 413, 414, 416, 429, 440, 453, 457, 463, 466, 495, 497, 510, 515, 517, 521, 556, 576, 578, 597], "q = (0, 0, 3/2)": [109, 109, 109, 109, 114, 114, 121, 121, 121, 121, 139, 139, 139, 139, 146, 146, 167, 167, 170, 170, 170, 170, 177, 177, 193, 193, 210, 210, 210, 210, 266, 266, 266, 266, 286, 286, 313, 313, 351, 351, 351, 351, 389, 389, 389, 389, 406, 406, 406, 406, 428, 428, 451, 451, 451, 451, 506, 506, 535, 535, 540, 540, 540, 540, 587, 587]}, "dispersion_cm-1": {"(ζ, 0, 0)": {"ζ = 0": [0, 0, 0, 105, 105, 117, 124, 124, 125, 127, 127, 128, 133, 151, 151, 157, 157, 163, 168, 170, 171, 200, 200, 203, 205, 206, 211, 220, 224, 234, 267, 267, 267, 278, 294, 296, 296, 305, 331, 331, 368, 372, 372, 372, 383, 384, 410, 410, 420, 425, 432, 435, 453, 469, 469, 483, 483, 491, 491, 504, 504, 509, 537, 574, 586, 592], "ζ = 3/4*": [86, 91, 94, 96, 111, 116, 117, 118, 123, 124, 129, 135, 135, 147, 152, 155, 157, 163, 165, 170, 174, 178, 184, 191, 193, 206, 207, 212, 219, 232, 242, 243, 263, 284, 293, 303, 309, 311, 331, 335, 354, 360, 378, 384, 387, 388, 407, 408, 414, 414, 429, 444, 447, 457, 461, 464, 494, 502, 509, 513, 518, 533, 558, 570, 576, 596], "ζ = 3/2": [88, 95, 96, 104, 107, 108, 110, 115, 121, 121, 134, 136, 136, 139, 150, 157, 161, 162, 163, 169, 178, 183, 184, 195, 200, 204, 210, 212, 217, 225, 237, 256, 257, 282, 292, 298, 308, 314, 325, 340, 352, 367, 377, 382, 388, 395, 395, 413, 414, 416, 429, 440, 453, 457, 463, 466, 495, 497, 510, 515, 517, 521, 556, 576, 578, 597]}, "(ζ, ζ, 0)": {"ζ = 0": [0, 0, 0, 105, 105, 117, 124, 124, 125, 127, 127, 128, 133, 151, 151, 157, 157, 163, 168, 170, 171, 200, 200, 203, 205, 206, 211, 220, 224, 234, 267, 267, 267, 278, 294, 296, 296, 305, 331, 331, 368, 372, 372, 372, 383, 384, 410, 410, 420, 425, 432, 435, 453, 469, 469, 483, 483, 491, 491, 504, 504, 509, 537, 574, 586, 592], "ζ = 1/3*": [68, 74, 100, 107, 108, 111, 116, 120, 122, 127, 131, 134, 136, 141, 143, 149, 161, 163, 168, 173, 177, 185, 188, 189, 195, 210, 210, 215, 219, 236, 251, 257, 261, 269, 292, 299, 308, 316, 327, 339, 353, 369, 371, 379, 388, 392, 400, 413, 415, 421, 427, 439, 452, 459, 465, 468, 493, 496, 501, 505, 522, 525, 548, 575, 581, 596], "ζ = 1/2": [88, 95, 96, 104, 107, 108, 110, 115, 121, 121, 134, 136, 136, 139, 150, 157, 161, 162, 163, 169, 178, 183, 184, 195, 200, 204, 210, 212, 217, 225, 237, 256, 257, 282, 292, 298, 308, 314, 325, 340, 352, 367, 377, 382, 388, 395, 395, 413, 414, 416, 429, 440, 453, 457, 463, 466, 495, 497, 510, 515, 517, 521, 556, 576, 578, 597]}, "(0, 0, ζ)": {"ζ = 0": [0, 0, 0, 105, 105, 117, 124, 124, 125, 127, 127, 128, 139, 151, 151, 157, 157, 163, 168, 168, 171, 200, 200, 203, 203, 206, 211, 211, 220, 224, 234, 267, 267, 267, 294, 296, 296, 331, 331, 360, 368, 368, 372, 372, 383, 383, 410, 410, 420, 420, 432, 453, 453, 469, 469, 478, 491, 491, 504, 504, 509, 509, 537, 574, 575, 592], "ζ = 3/4*": [70, 70, 105, 105, 111, 111, 111, 118, 126, 126, 132, 136, 143, 143, 150, 151, 157, 157, 170, 170, 179, 183, 183, 187, 200, 200, 207, 207, 218, 218, 247, 247, 259, 289, 301, 301, 312, 314, 339, 339, 351, 351, 377, 377, 390, 390, 408, 408, 415, 415, 427, 449, 449, 465, 467, 467, 492, 497, 497, 511, 514, 548, 548, 570, 580, 595], "ζ = 3/2": [109, 109, 109, 109, 114, 114, 121, 121, 121, 121, 139, 139, 139, 139, 146, 146, 167, 167, 170, 170, 170, 170, 177, 177, 193, 193, 210, 210, 210, 210, 266, 266, 266, 266, 286, 286, 313, 313, 351, 351, 351, 351, 389, 389, 389, 389, 406, 406, 406, 406, 428, 428, 451, 451, 451, 451, 506, 506, 535, 535, 540, 540, 540, 540, 587, 587]}}, "density_of_states": {"bin_width_cm-1": 40, "percent_of_modes": [0, 2, 9, 15, 12, 7, 6, 6, 6, 7, 8, 7, 7, 3, 5]}, "mean_frequency_cm-1": 295, "mean_frequency_by_element_cm-1": {"Sr": 148, "In": 172, "Cr": 324, "O": 384}, "debye_temperature_of_the_mean_frequency_K": 565, "widest_gap_cm-1": 0, "zero_point_energy_meV_per_atom": 54.8, "vibrational_free_energy_meV_per_atom": {"50 K": 55, "100 K": 53, "200 K": 42, "298 K": 23, "600 K": -73, "1000 K": -259}, "vibrational_entropy_J_per_K_mol_atoms": {"50 K": 1.3, "100 K": 5.5, "200 K": 14.8, "298 K": 22.3, "600 K": 38.0, "1000 K": 50.4}, "isochoric_heat_capacity_J_per_K_mol_atoms": {"50 K": 3.3, "100 K": 9.4, "200 K": 17.2, "298 K": 20.6, "600 K": 23.7, "1000 K": 24.5}, "isochoric_specific_heat_at_298_K_J_per_g_K": 0.432, "mean_on_site_force_constant_N_per_m": {"Sr": 126, "In": 255, "Cr": 377, "O": 153}, "rms_displacement_along_one_axis_at_298_K_Å": {"Sr": 0.073, "In": 0.065, "Cr": 0.059, "O": 0.08}, "rms_displacement_along_one_axis_at_0_K_Å": {"Sr": 0.038, "In": 0.033, "Cr": 0.036, "O": 0.057}, "rms_displacement_by_axis_at_298_K_Å": {"Sr": {"c": 0.074, "perpendicular to c": 0.072}, "In": {"c": 0.055, "perpendicular to c": 0.07}, "Cr": {"c": 0.054, "perpendicular to c": 0.061}, "O": {"c": 0.075, "perpendicular to c": 0.082}}}, "structure": {"cell": {"a": 9.693, "c": 11.171}, "sites": [["Sr", "18e", 0.366, 0, 0.25], ["In", "6a", 0, 0, 0.25], ["Cr", "6b", 0, 0, 0], ["O", "36f", 0.0206, 0.1728, 0.3886]], "relaxed_in": "r²SCAN+U (U = 1 eV on Cr)", "starting_structure": "a calculated one from the Materials Cloud three-dimensional crystals database, as copied in the data set Massive Atomic Diversity"}, "ground_state": {"method": "r²SCAN+U", "program": "dft", "energy_above_hull_meV_per_atom": 0, "magnetic_order": "antiferromagnetic"}, "notes_on_the_results": {"notes": ["The optical frequencies at Γ are without the shift of the longitudinal modes, which takes none above the highest.", "The zone's boundary is listed only where a wave doubles the cell. The softest mode there has 49% of its kinetic energy on Sr, 31% on In and 14% on O, and moves the atoms mostly perpendicular to c. In moves furthest.", "The spectrum has no gap wider than 6 cm⁻¹.", "The forces are those of its calculated antiferromagnetic order at 0 K."]}, "run_times": {"this_property": ["r²SCAN+U single point, 57 runs (spin-polarised): from 21 s (22 atoms, 4×4×4 k-mesh) to 1.7 min (44 atoms, 32 k-points) on 16 vCPUs (AMD EPYC), summing to 58 min.", "PBEsol+U single point (22 atoms, 32 k-points, spin-polarised): 11 s on 4 vCPUs (AMD EPYC).", "PBEsol+U single point (22 atoms, 128 k-points, spin-polarised): 10 s on 16 vCPUs (AMD EPYC).", "PBEsol+U relaxation (22 atoms, 32 k-points, spin-polarised, 6 steps): 9 s on 16 vCPUs (AMD EPYC).", "PBEsol+U single point with band energies, 2 runs (22 atoms, 128 k-points, spin-polarised): 14 s (bands at 55 k-points) and 15 s (bands at 35 k-points) on 16 vCPUs (AMD EPYC).", "PBEsol+U DFPT permittivity and Born charges with their ground state (22 atoms, 54 k-points, 96-point k-mesh for the field's response in a reduced basis, spin-polarised): 4.2 min on 16 vCPUs (AMD EPYC).", "phonopy, phonon spectrum and thermal properties from given force constants (22 atoms): 6 s on 4 vCPUs (Intel Xeon).", "phonopy, phonon density of states from given force constants (22 atoms): 4 s on 4 vCPUs (Intel Xeon).", "phonopy, phonon dispersion from given force constants (22 atoms): 3 s on 4 vCPUs (Intel Xeon).", "Together these used 17 vCPU-hours."]}}